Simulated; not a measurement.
{"formula": "Mo3Te2Se4", "space_group": "P3m1", "property": "effective masses", "method": {"name": "r²SCAN+rVV10 without spin–orbit coupling or phonons, as the bare bands' conductivity masses, averaged over each edge's carriers at 300 K", "program": "The DFT code and BoltzTraP2 26.3.1", "known_error": "In our tests against HSE06 with spin–orbit coupling, r²SCAN's mean masses were 8% off for the electrons of 12 semiconductors and 13% off for the holes of nine, which were mostly too light."}, "notes": ["A carrier's mass is the harmonic mean over directions.", "The distance to the next band is the least at one k-point, among the states within 0.1 eV of the edge.", "Spin–orbit coupling on its heavy atoms can change the masses markedly.", "Values are capped at 50 mₑ. A heavier mass is only rough, and the interpolation's noise can make it far too light.", "The remaining notes are on the crystal's structure and ground state.", "Without spin–orbit coupling, a narrow gap in r²SCAN+rVV10 of a compound of Sb, Te, Hg or Tl can be too wide as well as too narrow."], "caution": "Some of these results are doubtful; see the notes after them.", "structure": {"cell": {"a": 3.378, "c": 20.849}, "sites": [["Mo", "1a", 0, 0, 0], ["Mo", "1a", 0, 0, 0.3601], ["Mo", "1b", "1/3", "2/3", 0.6709], ["Te", "1b", "1/3", "2/3", 0.0891], ["Te", "1b", "1/3", "2/3", 0.9109], ["Se", "1a", 0, 0, 0.5925], ["Se", "1a", 0, 0, 0.7493], ["Se", "1b", "1/3", "2/3", 0.2817], ["Se", "1b", "1/3", "2/3", 0.4384]], "relaxed_in": "r²SCAN+rVV10", "starting_structure": "a calculated one from the Alexandria database"}, "values": {"electron_mass_mₑ": 0.75, "electron_masses_by_direction_mₑ": {"in the ab plane": 0.5, "along c": "over 50"}, "electron_density_of_states_mass_mₑ": 2.3, "effective_density_of_conduction_states_at_300_K_per_cm3": 8.5e+19, "conduction_bottom_at": "K", "distance_to_the_next_conduction_band_eV": 0.01, "hole_mass_mₑ": 1.2, "hole_masses_by_direction_mₑ": {"in the ab plane": 0.78, "along c": "over 50"}, "hole_density_of_states_mass_mₑ": 3.2, "effective_density_of_valence_states_at_300_K_per_cm3": 1.4e+20, "valence_top_at": "L", "distance_to_the_next_valence_band_eV": 0.66}, "ground_state": {"method": "r²SCAN+rVV10", "program": "dft", "energy_above_hull_meV_per_atom": 37, "magnetic_order": "none"}, "notes_on_the_results": {"notes": ["Electrons, whose edge lies at K: 0.50 mₑ in the ab plane and over 1400 along c, with a harmonic mean of 0.75. Their density-of-states mass, with all bands and valleys, is 2.26 mₑ. At the edge's own wavevector, the next band lies 0.01 eV higher. Among the states within 0.1 eV of the edge, that vertical distance is no smaller.", "Holes, whose edge lies at L: 0.78 mₑ in the ab plane and 16000 along c, with a harmonic mean of 1.17. Their density-of-states mass, with all bands and valleys, is 3.21 mₑ. At the edge's own wavevector, the next band lies 0.97 eV lower. Among the states within 0.1 eV of the edge, that vertical distance falls to about 0.66 eV.", "With spin–orbit coupling the conduction bottom is at H, so the electrons' masses may differ from these.", "With spin–orbit coupling the valence top is at H, so the holes' masses may differ from these."]}, "run_times": {"this_property": ["r²SCAN+rVV10 single point with band energies, 2 runs (9 atoms, 144 k-points): 12 s (bands at 2 k-points) and 18 s (bands at 38 k-points) on 4 vCPUs (AMD EPYC).", "r²SCAN+rVV10 single point with band energies, 4 runs (9 atoms, 144 k-points): from 17 s (bands at 166 k-points) to 35 s (bands at 320 k-points) on 16 vCPUs (AMD EPYC), summing to 1.7 min.", "BoltzTraP2, band interpolation and Boltzmann transport (9 atoms, 4 bands, 345 irreducible k-points): 4 s on 4 vCPUs (AMD EPYC).", "Together these used 29 vCPU-minutes."]}}